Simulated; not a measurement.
{"formula": "AgRuO4F", "space_group": "C2/m", "property": "spin–orbit splittings at the band edges", "method": {"name": "r²SCAN with spin–orbit coupling", "program": "dft", "known_error": "In our tests on 11 semiconductors with no atom heavier than tellurium, r²SCAN's split-off energies were typically 5% under the measured ones (in Carrier and Wei, arXiv:cond-mat/0403409), while its gaps are usually too narrow, and its spin splittings have had only one test against measurement (Sakano et al., arXiv:1205.3005)."}, "notes": ["The bands, and so the gap, were made self-consistent with spin–orbit coupling, with no atom moved.", "The crystal has an inversion, which with time reversal keeps every level twofold, so no band's spins are split.", "Coordinates of k are in the reciprocal axes of the conventional cell.", "The remaining notes are on the crystal's structure and ground state.", "r²SCAN puts Cu's and Ag's filled d levels too high, so such a compound's gap is typically 0.8 to 1.5 eV too narrow, and can close."], "values": {"r²SCAN_gap_without_the_coupling_eV": 0.14, "r²SCAN_gap_with_the_coupling_eV": 0.13, "valence_top_at": "near k = (0.58, 0, −0.04)", "conduction_bottom_at": "zone-boundary point k = (1, 0, 0)", "valence_spin_splitting_meV": 0, "valence_spin_splitting_coefficient_α_eV_Å": 0, "conduction_spin_splitting_meV": 0, "conduction_spin_splitting_coefficient_α_eV_Å": 0}, "structure": {"cell": {"a": 9.02, "b": 7.523, "c": 7.861, "beta": 117.78}, "sites": [["Ag", "4i", 0.2004, 0, 0.1666], ["Ru", "4i", 0.3632, 0, 0.7157], ["O", "4i", 0.3469, 0, 0.4899], ["O", "4i", 0.4252, 0, 0.1251], ["O", "8j", 0.2274, 0.3124, 0.2575], ["F", "4i", 0.0473, 0, 0.8528]], "relaxed_in": "r²SCAN", "starting_structure": "a calculated one from the Alexandria database"}, "ground_state": {"method": "r²SCAN", "program": "dft", "energy_above_hull_meV_per_atom": 90, "magnetic_order": "none"}, "notes_on_the_results": {"notes": ["Without the coupling, neither edge is a threefold level that lies clear of the other bands, so no split-off energy is given."]}, "run_times": {"this_property": ["r²SCAN+SOC single point with band energies (14 atoms, 60 k-points, with a search for the band edges over many further k-points): 15 s on 16 vCPUs (AMD EPYC)."]}}